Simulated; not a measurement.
{"formula": "RbTlHfS3", "space_group": "P2_1/m", "property": "spin–orbit splittings at the band edges", "method": {"name": "r²SCAN with spin–orbit coupling", "program": "dft", "known_error": "In our tests on 11 semiconductors with no atom heavier than tellurium, r²SCAN's split-off energies were typically 5% under the measured ones (in Carrier and Wei, arXiv:cond-mat/0403409), while its gaps are usually too narrow, and its spin splittings have had only one test against measurement (Sakano et al., arXiv:1205.3005)."}, "notes": ["The bands, and so the gap, were made self-consistent with spin–orbit coupling, with no atom moved.", "The crystal has an inversion, which with time reversal keeps every level twofold, so no band's spins are split.", "Coordinates of k are in the reciprocal axes of the conventional cell.", "The remaining notes are on the crystal's structure and ground state.", "The gap in r²SCAN+rVV10 is typically 20 to 30% too narrow, by our tests."], "structure": {"cell": {"a": 7.972, "b": 3.778, "c": 10.394, "beta": 97.26}, "sites": [["Rb", "2e", 0.2444, 0.25, 0.4684], ["Tl", "2e", 0.962, 0.25, 0.8535], ["Hf", "2e", 0.5875, 0.25, 0.1639], ["S", "2e", 0.32, 0.25, 0.9831], ["S", "2e", 0.5453, 0.25, 0.718], ["S", "2e", 0.8627, 0.25, 0.2988]], "relaxed_in": "r²SCAN+rVV10", "starting_structure": "a calculated one from the Open Quantum Materials Database"}, "values": {"r²SCAN_gap_without_the_coupling_eV": 1.57, "r²SCAN_gap_with_the_coupling_eV": 1.56, "valence_top_at": "zone-boundary point k = (0.5, 0, 0)", "conduction_bottom_at": "near k = (0.21, 0, −0.04)", "valence_spin_splitting_meV": 0, "valence_spin_splitting_coefficient_α_eV_Å": 0, "conduction_spin_splitting_meV": 0, "conduction_spin_splitting_coefficient_α_eV_Å": 0}, "ground_state": {"method": "r²SCAN+rVV10", "program": "dft", "energy_above_hull_meV_per_atom": 4, "magnetic_order": "none"}, "notes_on_the_results": {"notes": ["Without the coupling, neither edge is a threefold level that lies clear of the other bands, so no split-off energy is given."]}, "run_times": {"this_property": ["r²SCAN single point, 2 runs (12 atoms): 11 s (30 k-points) and 20 s (120 k-points) on 4 vCPUs.", "r²SCAN single point with band energies (12 atoms, 30 k-points, bands at 85 k-points): 11 s on 16 vCPUs (Intel Xeon).", "r²SCAN single point with band energies (12 atoms, 30 k-points, bands at 15 k-points): 8 s on 4 vCPUs (Intel Xeon).", "r²SCAN+SOC single point with band energies (12 atoms, 30 k-points, with a search for the band edges over many further k-points): 17 s on 16 vCPUs (Intel Xeon).", "Together these used 10 vCPU-minutes."]}}